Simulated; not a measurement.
{"formula": "MgCN2", "space_group": "R-3m", "property": "point defect", "of": {"defect": "N vacancy"}, "method": {"name": "DD-RSH-CAM supercell at one k-point, with the atoms held where r²SCAN left them after a search in PBEsol, and corrected for its size", "program": "VASP 6.6.1, with our DFT code for the band gap and the permittivities, and pydefect 0.10.1 for the correction", "known_error": "Seven anion vacancies' levels were 0.2 eV from measured ones on average."}, "notes": ["Charges from +3 to −3 were calculated, in a supercell of 60 atoms whose images lie 9.5 Å apart. There, at one mean-value k-point, away from Γ, VASP relaxed 13 defect structures with PBEsol, and then, with r²SCAN, the best at each charge that the defect held. A relaxation stops, often at its first step in the second functional, once it is predicted to gain under 4 meV more in the first or 8 meV in the second, and that gain is counted. One that runs out of steps may have up to 50 meV left. The size correction (after Kumagai and Oba) uses a static permittivity of 6.1 to 12.1 by axis.", "Only the nearest neighbours are listed, so longer bonds may be left out.", "The remaining notes are on the crystal's structure and ground state.", "The gap in r²SCAN is typically 20 to 30% too narrow, by our tests."], "caution": "Some of these results are doubtful; see the notes after them.", "values": {"host_band_gap_eV": 6.73, "stable_charges": null, "transition_levels": [{"charges": "+1/0", "above_valence_band_eV": 5.09, "below_conduction_band_eV": 1.65}, {"charges": "0/-2", "above_valence_band_eV": null, "below_conduction_band_eV": null}, {"charges": "-2/-3", "above_valence_band_eV": null, "below_conduction_band_eV": null}]}, "structure": {"cell": {"a": 3.264, "c": 14.125}, "sites": [["Mg", "3a", 0, 0, 0], ["C", "3b", 0, 0, 0.5], ["N", "6c", 0, 0, 0.4134]], "relaxed_in": "r²SCAN", "starting_structure": "a calculated one from the Materials Project"}, "ground_state": {"method": "r²SCAN", "program": "our DFT code", "energy_above_hull_meV_per_atom": 0, "magnetic_order": "none"}, "notes_on_the_results": {"notes": ["VASP then ran DD-RSH-CAM on five of the defect's structures and on the perfect cell, with the atoms held. Those are the states that were stable in r²SCAN or might become so, and the hybrid hasn't tested any other charge. The valence-band top is the perfect cell's highest level, moved by r²SCAN's step from its k-point to the true top, and the gap of 6.7 eV is DD-RSH-CAM's by our DFT code. DD-RSH-CAM's share of exact exchange falls from 100% at short range to 31% at long range, which is the inverse of the crystal's electronic permittivity, and is half way between at 0.3 Å.", "The study in r²SCAN has these doubts. At a charge of −2, but for the move of the conduction-band bottom to HSE06's, electrons are bound hardly more deeply than in the perfect crystal, if at all, and may lie on the host. So that charge isn't counted. Whether a charge more negative than 0 is stable isn't known, since that turns on an energy that this method can't give. The hybrid ran only on its structures, so a level beside a charge of −2 isn't settled here either.", "At a charge of −1 it was run only without spin, between two states that have spin. So a lower state there may have been missed, and the level that skips it isn't settled.", "As the Fermi level rises through the gap, the defect's charge seems to go from +1 to 0, then −2, then −3. (+1/0) lies 5.09 eV above the valence-band top and 1.65 eV below the conduction-band bottom. (0/−2) isn't settled, and came out 5.43 eV above the valence-band top and 1.30 eV below the conduction-band bottom. It takes more than one electron at once (negative U), and there the charge −1 lies 0.16 eV higher. (−2/−3) isn't settled, and came out 5.96 eV above the valence-band top and 0.77 eV below the conduction-band bottom.", "Counting from the valence-band top, the study from r²SCAN's energies, in HSE06's gap of 5.1 eV, has (+1/0) at 3.96 eV; (0/−2) at 4.47 eV. That puts (+1/0) 1.13 eV and (0/−2) 0.61 eV below HSE06's conduction-band bottom. Not all of that study's levels are settled.", "At a charge of +1, its nearest C (at first 1.22 Å away) moves about 0.4 Å inwards. At a charge of 0, with one unpaired electron and 66% of the atoms' spin on one C and one N, its nearest C (at first 1.22 Å away) moves about 0.2 Å inwards. At a charge of −2, with one unpaired electron and 65% of the atoms' spin on one C and one N, its nearest C (at first 1.22 Å away) moves about 0.25 Å outwards. At a charge of −3, one C atom nearby moves 1.2 Å, and then has 1 N at 1.44 Å and 2 C at 1.64 Å, while 2 other C atoms move 0.6 to 0.7 Å towards the site.", "At a charge of +1, DD-RSH-CAM leaves a force of 1.5 eV/Å, net of any in the perfect cell, on an atom, so that state might gain up to some tenths of an eV by relaxing.", "The remaining notes are on the crystal's structure and ground state.", "Learned potentials relaxed some other structures of this formula and put them higher, and DFT didn't calculate them, so one may still be lower."]}, "run_times": {"this_property": ["Our DFT code, r²SCAN DFPT permittivity and Born charges with their ground state (4 atoms, 196 k-points, 196-point k-mesh for the density and further k-points of its own for the field's response): 6 s on 4 vCPUs (AMD EPYC).", "Our DFT code, RPA@r²SCAN dielectric matrix at one q-point with its ground state (4 atoms, 16 k-points, 390 empty bands, 150 eV screening cutoff): 3 s on 4 vCPUs (AMD EPYC).", "Our DFT code, DD-RSH-CAM single point (4 atoms, 108 k-points): 3 s on 16 vCPUs (AMD EPYC).", "Our DFT code, DD-RSH-CAM's screened stand-in single point with band energies (4 atoms, 108 k-points, bands at 3 k-points): 7 s on 16 vCPUs (AMD EPYC).", "Our DFT code, r²SCAN single point (4 atoms, 196 k-points): 2 s on 4 vCPUs (AMD EPYC).", "Our DFT code, HSE06 single point with band energies (4 atoms, 108 k-points, bands at 3 k-points): 5 s on 16 vCPUs (AMD EPYC).", "Our DFT code, r²SCAN single point with band energies (4 atoms, 392 k-points, bands at 4 k-points): 2 s on 4 vCPUs (AMD EPYC).", "Our DFT code, r²SCAN DFPT Γ-point phonons, permittivity and Born charges with their ground state (4 atoms, 196 k-points, 196-point k-mesh for the density and further k-points of its own for the field's response): 5 s on 4 vCPUs (AMD EPYC).", "pydefect, finite-size charge corrections, 18 runs: 1 to 3 s each on 4 vCPUs (AMD EPYC), summing to 36 s.", "Its runs, timed or not, include those on the perfect crystal, and the semilocal search for the defect's structures."]}}